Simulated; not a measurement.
{"formula": "Rb2NaVS4", "space_group": "Fddd", "property": "spin–orbit splittings at the band edges", "method": {"name": "r²SCAN with spin–orbit coupling", "program": "dft", "known_error": "In our tests on 11 semiconductors with no atom heavier than tellurium, r²SCAN's split-off energies were typically 5% under the measured ones (in Carrier and Wei, arXiv:cond-mat/0403409), while its gaps are usually too narrow, and its spin splittings have had only one test against measurement (Sakano et al., arXiv:1205.3005)."}, "notes": ["The bands, and so the gap, were made self-consistent with spin–orbit coupling, with no atom moved.", "The crystal has an inversion, which with time reversal keeps every level twofold, so no band's spins are split.", "The remaining notes are on the crystal's structure and ground state.", "The gap in r²SCAN+rVV10 is typically 20 to 30% too narrow, by our tests."], "structure": {"origin_choice": 2, "cell": {"a": 6.469, "b": 13.114, "c": 22.461}, "sites": [["Rb", "16g", 0.125, 0.125, 0.4437], ["Na", "8a", 0.125, 0.125, 0.125], ["V", "8b", 0.125, 0.125, 0.625], ["S", "32h", 0.063, 0.2782, 0.9305]], "relaxed_in": "r²SCAN+rVV10", "starting_structure": "a calculated one, made by putting other elements into a structure from the Materials Project or the Crystallography Open Database and relaxing it with the learned potential PET-OMat"}, "values": {"r²SCAN_gap_without_the_coupling_eV": 1.92, "r²SCAN_gap_with_the_coupling_eV": 1.92, "valence_top_at": "Γ", "conduction_bottom_at": "Γ", "valence_spin_splitting_meV": 0, "valence_spin_splitting_coefficient_α_eV_Å": 0, "conduction_spin_splitting_meV": 0, "conduction_spin_splitting_coefficient_α_eV_Å": 0}, "ground_state": {"method": "r²SCAN+rVV10", "program": "dft", "energy_above_hull_meV_per_atom": 45, "magnetic_order": "none"}, "notes_on_the_results": {"notes": ["Without the coupling, neither edge is a threefold level that lies clear of the other bands, so no split-off energy is given."]}, "run_times": {"this_property": ["r²SCAN single point, 2 runs (16 atoms): 13 s (20 k-points) and 24 s (96 k-points) on 4 vCPUs (Intel Xeon).", "r²SCAN single point with band energies (16 atoms, 20 k-points, bands at 47 k-points): 10 s on 16 vCPUs (Intel Xeon).", "r²SCAN single point with band energies (16 atoms, 20 k-points, bands at 5 k-points): 13 s on 4 vCPUs (Intel Xeon).", "r²SCAN+SOC single point with band energies (16 atoms, 20 k-points, with a search for the band edges over many further k-points): 26 s on 16 vCPUs (Intel Xeon).", "Together these used 13 vCPU-minutes."]}}